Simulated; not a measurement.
{"formula": "AlV3O9", "space_group": "C2/c", "property": "band gap", "method": {"name": "HSE06, without phonons or spin–orbit coupling, but for the values that name the coupling", "program": "dft", "known_error": "In our tests on 25 oxides of early transition metals to which it gave 2 to 4 eV, HSE06 missed the measured gap, mostly an edge of absorption, by 0.4 eV on average, and was usually too wide."}, "notes": ["Coordinates of k are in the reciprocal axes of the conventional cell."], "structure": {"cell": {"a": 13.838, "b": 6.852, "c": 9.839, "beta": 125.85}, "sites": [["Al", "4c", 0.25, 0.25, 0], ["V", "4e", 0, 0.4857, 0.25], ["V", "8f", 0.1248, 0.1031, 0.1823], ["O", "4a", 0, 0, 0], ["O", "8f", 0.0733, 0.3337, 0.1937], ["O", "8f", 0.1033, 0.3762, 0.9075], ["O", "8f", 0.1693, 0.0355, 0.8475], ["O", "8f", 0.2333, 0.1294, 0.1586]], "relaxed_in": "r²SCAN", "starting_structure": "a calculated one from the Alexandria database"}, "values": {"band_gap_eV": 3.9, "gap_type": "direct", "valence_top_at": "zone-boundary point k = (1, 0, 0)", "conduction_bottom_at": "zone-boundary point k = (1, 0, 0)", "least_direct_gap_eV": 3.9, "band_gap_with_spin_orbit_eV": 3.9}, "ground_state": {"method": "r²SCAN", "program": "dft", "energy_above_hull_meV_per_atom": 5, "band_gap_eV": 2.74, "magnetic_order": "none"}, "notes_on_the_results": {"notes": ["The valence bands are as high at Γ, to within 0.01 eV.", "Spin–orbit coupling doesn't change the gap in r²SCAN on this structure, and so is taken not to change HSE06's."]}, "run_times": {"this_property": ["HSE06 single point with band energies (26 atoms, 30 k-points, bands at 2 k-points): 3.7 min on 16 vCPUs (AMD EPYC).", "r²SCAN+SOC single point with band energies (26 atoms, 30 k-points, with a search for the band edges): 12 min on 16 vCPUs (Intel Xeon).", "Together these used 4.3 vCPU-hours.", "Of these, the runs added for a study of the band edges with spin–orbit coupling used 3.3 vCPU-hours."]}}